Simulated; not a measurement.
{"formula": "AsTeSe2", "space_group": "P1", "property": "Seebeck coefficient against doping and temperature", "of": {"carriers": "holes"}, "method": {"name": "Boltzmann equation at a constant relaxation time, on r²SCAN's bands with spin–orbit coupling and without rVV10", "program": "The DFT code and BoltzTraP2 26.3.1", "known_error": "In our tests on 18 doped crystals with gaps under 1 eV in r²SCAN, it missed 76 measured coefficients by 24 μV/K in the median, and nine in ten by under 100. Our checks add no k-points between the lines that a note describes, so a value can occasionally be off by several times what they show, above all where many bands cross near an edge, as in a supercell."}, "notes": ["Each mass is that of one parabolic band with as many holes and the same conductivity or Seebeck coefficient. Those are of the holes alone, and count the undoped crystal's own among them.", "The values without an axis are for grains of all orientations side by side. In so low a symmetry the axes are the conductivity's principal ones, which are found anew at each doping and temperature.", "While one sign of carrier conducts, the coefficient depends on how the relaxation time changes with energy, and not on its length. The second set of values has scattering in proportion to the density of states, which in doped crystals missed measurements by more, nearly always falling short, and sometimes had the wrong sign.", "The highest power factor is sought among the dopings of 10¹⁷ to 10²¹ per cm³ that give the coefficient the carriers' own sign, and leave the Fermi level within 0.5 eV of the gap.", "Doping only moves the Fermi level in the static crystal's bands, which is crude at 10²¹ per cm³. Phonon drag and polarons are left out, and whether the crystal can be so doped or so heated isn't calculated.", "The remaining notes are on the crystal's structure and ground state.", "Without spin–orbit coupling, a narrow gap in r²SCAN+rVV10 of a compound of Sb, Te, Hg or Tl can be too wide as well as too narrow."], "caution": "Some of these results are doubtful; see the notes after them.", "structure": {"cell": {"a": 4.731, "b": 6.494, "c": 9.32, "alpha": 83.84, "beta": 103.87, "gamma": 113.53}, "sites": [["As", "1a", 0, 0, 0], ["As", "1a", 0.3457, 0.4919, 0.7896], ["Te", "1a", 0.1882, 0.0903, 0.4046], ["Te", "1a", 0.127, 0.4928, 0.3755], ["Se", "1a", -0.1098, 0.4771, 0.5986], ["Se", "1a", 0.0659, 0.3917, -0.0098], ["Se", "1a", 0.5315, 0.8936, 0.8015], ["Se", "1a", 0.7211, 0.8827, 0.1993]], "relaxed_in": "r²SCAN+rVV10", "starting_structure": "a calculated one from the Alexandria database"}, "values": {"net_doping_per_cm3": [1e+18, 1e+19, 1e+20, 1e+21], "seebeck_coefficient_microvolt_per_K": {"300 K": [521, 325, 148, 42], "600 K": [619, 421, 231, 76], "900 K": [378, 470, 280, 106]}, "seebeck_coefficient_with_scattering_by_density_of_states_microvolt_per_K": {"300 K": [461, 267, 101, 12], "600 K": [553, 356, 166, 31], "900 K": [363, 405, 216, 56]}, "seebeck_coefficient_by_axis_microvolt_per_K": {"best conducting": {"300 K": [514, 318, 140, 51], "600 K": [611, 414, 225, 88], "900 K": [532, 473, 281, 113]}, "second": {"300 K": [538, 343, 163, 35], "600 K": [636, 439, 244, 57], "900 K": [105, 472, 279, 84]}, "third": {"300 K": [520, 325, 153, 26], "600 K": [616, 419, 227, 70], "900 K": [424, 458, 278, 112]}}, "conductivity_over_relaxation_time_1e18_per_ohm_m_s": {"300 K": [0.026, 0.26, 2.5, 18], "600 K": [0.022, 0.22, 2.2, 16], "900 K": [0.028, 0.19, 1.8, 14]}, "conductivity_over_relaxation_time_by_axis_1e18_per_ohm_m_s": {"best conducting": {"300 K": [0.046, 0.46, 4.2, 28], "600 K": [0.037, 0.37, 3.5, 26], "900 K": [0.04, 0.31, 3.0, 24]}, "second": {"300 K": [0.017, 0.17, 1.8, 16], "600 K": [0.017, 0.17, 1.7, 13], "900 K": [0.026, 0.15, 1.5, 11]}, "third": {"300 K": [0.015, 0.15, 1.4, 8.5], "600 K": [0.013, 0.13, 1.2, 7.9], "900 K": [0.018, 0.11, 1.0, 7.4]}}, "undoped_seebeck_coefficient_microvolt_per_K": {"600 K": -140, "900 K": -136}, "undoped_seebeck_coefficient_with_scattering_by_density_of_states_microvolt_per_K": {"600 K": -73, "900 K": -81}, "undoped_seebeck_coefficient_by_axis_microvolt_per_K": {"best conducting": {"600 K": -625, "900 K": -452}, "second": {"600 K": 382, "900 K": 225}, "third": {"600 K": 295, "900 K": 144}}, "undoped_conductivity_over_relaxation_time_1e18_per_ohm_m_s": {"600 K": 0.00054, "900 K": 0.022}, "undoped_conductivity_over_relaxation_time_by_axis_1e18_per_ohm_m_s": {"best conducting": {"600 K": 0.00081, "900 K": 0.034}, "second": {"600 K": 0.00055, "900 K": 0.021}, "third": {"600 K": 0.00025, "900 K": 0.011}}, "undoped_carriers_of_each_sign_per_cm3": {"600 K": 1e+16, "900 K": 4.8e+17}, "fermi_level_below_the_valence_band_top_eV": {"300 K": [-0.09, -0.03, 0.05, 0.23], "600 K": [-0.24, -0.12, 0.01, 0.21], "900 K": [-0.41, -0.24, -0.06, 0.19]}, "conductivity_mass_in_electron_masses": {"300 K": [1.1, 1.1, 1.1, 1.6], "600 K": [1.3, 1.3, 1.3, 1.8], "900 K": [1.5, 1.5, 1.5, 2.0]}, "seebeck_mass_in_electron_masses": {"300 K": [1.2, 1.2, 1.3, 1.4], "600 K": [1.3, 1.3, 1.3, 1.3], "900 K": [1.3, 1.3, 1.3, 1.3]}, "highest_power_factor_over_relaxation_time_1e10_W_per_m_K2_s": {"300 K": 5.4, "600 K": 14, "900 K": 19}, "doping_at_that_power_factor_per_cm3": {"300 K": 1e+20, "600 K": 3e+20, "900 K": 4e+20}, "seebeck_coefficient_at_that_power_factor_microvolt_per_K": {"300 K": 133, "600 K": 152, "900 K": 171}, "gap_of_these_bands_eV": 0.96}, "ground_state": {"method": "r²SCAN+rVV10", "program": "dft", "energy_above_hull_meV_per_atom": 67, "magnetic_order": "none"}, "notes_on_the_results": {"notes": ["The undoped crystal's own electrons and holes change the coefficient by 10 μV/K or more up to 10¹⁸ per cm³ at 900 K, and the second set's often at heavier doping and lower temperature too. Those values hang on the gap, and on giving electrons and holes the same relaxation time. r²SCAN usually makes a gap too narrow. HSE06 gives these bands a gap of 1.35 eV.", "The bands have a gap of 0.96 eV, against a gap of 0.99 eV without spin–orbit coupling.", "Within 0.3 eV of their top, the valence bands have maxima at a point near k = (−0.51, 0.45, 0.4) (2 valleys, in one spin–orbit branch) and at the zone-boundary point k = (0.5, 0, −0.5) (one valley, in one spin–orbit branch, 0.16 eV lower). Here k is in the reciprocal axes of the conventional cell. Valleys with a barrier of under 15 meV between them count as one. Where the coupling parts the spins, a valley that is named for a point may lie beside it. Where two bands cross, the interpolation can make the crossing look like a valley.", "The sums count the calculated bands' states within 1.2 eV of the band edges, with BoltzTraP2's limit on the Fermi function's argument (fd._FD_XMAX) set to 60. For the second set, our script finds the mean squared velocity at each energy in bins of 0.005 meV, on up to eight randomly shifted k-meshes.", "BoltzTraP2 interpolated the bands from 1,468 k-points that symmetry leaves distinct, and misses further points near the edges by about 1 meV. The crystal's lattice planes lie up to 9.0 Å apart, so each k-point near a band edge was put on a line of 12 across the zone, at right angles to those planes. As a check, the sums were repeated with lines of half as many, and with a Fourier series that is smoother from one line to the next, each time with other random shifts. That changes the given tables of Seebeck coefficients and conductivities by 3% or less, with a coefficient's size taken as at least 86 μV/K and at most 500.", "The undoped values hang on the gap, and the coefficient above all on the assumption that electrons and holes have the same relaxation time. At 600 K they hold only for a perfect crystal, since a real one's defects can outnumber so few carriers. At 300 K so few carriers cross the gap that they aren't given.", "The remaining notes are on the crystal's structure and ground state.", "The crystal's relaxation moved far from the starting structure."]}, "run_times": {"this_property": ["r²SCAN single point, 2 runs (8 atoms): 10 s (48 k-points) and 45 s (168 k-points) on 4 vCPUs.", "r²SCAN single point with band energies, 3 runs (8 atoms, 48 k-points): from 17 s (bands at 38 k-points) to 2.0 min (bands at 144 k-points) on 4 vCPUs, summing to 3.1 min.", "r²SCAN+SOC single point with band energies, 4 runs (8 atoms, 48 k-points): from 52 s (bands at 85 k-points) to 86 s (bands at 191 k-points) on 16 vCPUs (AMD EPYC), summing to 4.4 min.", "r²SCAN+SOC single point with band energies, 4 runs (8 atoms, 48 k-points, bands at 233 k-points): 2.6 to 4.0 min each on 16 vCPUs (Intel Xeon), summing to 12 min.", "BoltzTraP2, band interpolation and Boltzmann transport, 3 runs (8 atoms, 18 bands): from 42 s (1,030 irreducible k-points) to 48 s (1,468 irreducible k-points) on 4 vCPUs (AMD EPYC), summing to 2.3 min.", "BoltzTraP2, band interpolation and search for valleys (8 atoms, 18 bands, 542 irreducible k-points): 6 s on 4 vCPUs (Intel Xeon).", "Together these used 4.9 vCPU-hours."]}}